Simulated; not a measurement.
{"formula": "CaSb10O10S6", "space_group": "C2/c", "property": "point defect", "of": {"defect": "O on S's site", "site": ["S", "8f", 0.1723, 0.0722, 0.3119]}, "method": {"name": "DD-RSH-CAM supercell at one k-point, with the atoms held where r²SCAN left them after a search in PBEsol, and corrected for its size", "program": "VASP 6.6.1, with our DFT code for the band gap and the permittivities, and pydefect 0.10.1 for the correction"}, "notes": ["An electron that might trap itself beside it wasn't sought. Only the nearest neighbours are listed, so longer bonds may be left out.", "In our tests on nine oxides of Zn, Cd or main-group metals, DD-RSH-CAM's gap was always wider than the measured one, by 0.7 eV on average. So this gap may be too wide, and levels may lie nearer one edge or both than is given.", "The remaining notes are on the crystal's structure and ground state.", "The gap in r²SCAN is typically 20 to 30% too narrow, by our tests."], "caution": "Some of these results are doubtful; see the notes after them.", "structure": {"cell": {"a": 25.599, "b": 5.721, "c": 17.142, "beta": 117.58}, "sites": [["Ca", "4e", 0, 0.0513, 0.25], ["Sb", "8f", 0.0484, 0.4932, 0.9096], ["Sb", "8f", 0.0601, 0.056, 0.0836], ["Sb", "8f", 0.097, 0.3885, 0.7501], ["Sb", "8f", 0.1638, 0.1131, 0.4503], ["Sb", "8f", 0.2261, 0.4095, 0.1324], ["O", "8f", 0.0242, 0.1698, 0.4815], ["O", "8f", 0.0298, 0.3844, 0.1796], ["O", "8f", 0.0438, 0.1439, 0.6637], ["O", "8f", 0.0615, 0.2808, 0.8251], ["O", "8f", 0.0824, 0.2451, 0.3717], ["S", "8f", 0.1723, 0.0722, 0.3119], ["S", "8f", 0.1751, 0.2533, 0.6417], ["S", "8f", 0.2043, 0.4836, 0.9742]], "relaxed_in": "r²SCAN", "starting_structure": "a measured one from the Crystallography Open Database"}, "values": {"host_band_gap_eV": 2.89, "stable_charges": null, "transition_levels": [{"charges": "+1/0", "above_valence_band_eV": 0.62, "below_conduction_band_eV": 2.27}, {"charges": "0/-2", "above_valence_band_eV": null, "below_conduction_band_eV": null}]}, "ground_state": {"method": "r²SCAN", "program": "our DFT code", "energy_above_hull_meV_per_atom": 0, "magnetic_order": "none"}, "notes_on_the_results": {"notes": ["The perfect crystal gains by a distortion that a defect or a carrier set off in another calculation, so it is probably unstable at 0 K, and these numbers are for the undistorted form.", "Charges from +2 to −2 were calculated, in a supercell of 108 atoms whose images lie 11.4 Å apart. There, at one mean-value k-point, away from Γ, VASP relaxed 20 defect structures with PBEsol, and then, with r²SCAN, the best at each charge that the defect held. A relaxation stops, often at its first step in the second functional, once it is predicted to gain under 4 meV more in the first or 8 meV in the second, and that gain is counted. One that runs out of steps may have up to 50 meV left. The size correction (after Kumagai and Oba) uses a static permittivity taken as 15 to 26 by axis. In our DFT code's perturbation theory with r²SCAN a polar vibration is too near zero in frequency to fix the permittivity, and that vibration is taken as real and very soft. Of three sites it is on the one that is lowest at a charge of 0, by 0.29 and 0.32 eV in PBEsol. Its other charges were started only there, and on another site its levels may differ.", "VASP then ran DD-RSH-CAM on five of the defect's structures and on the perfect cell, with the atoms held. Those are the states that were stable in r²SCAN or might become so, and the hybrid hasn't tested any other charge. The valence-band top is the perfect cell's highest level, moved by r²SCAN's step from its k-point to the true top, and the gap of 2.9 eV is DD-RSH-CAM's by our DFT code. These values leave out spin–orbit coupling, which narrows the ground state's gap by 0.04 eV. DD-RSH-CAM's share of exact exchange falls from 100% at short range to 17% at long range, which is the inverse of the crystal's electronic permittivity, and is half way between at 0.4 Å.", "The study in r²SCAN has these doubts. At a charge of −2, but for the move of the conduction-band bottom to HSE06's, electrons are bound hardly more deeply than in the perfect crystal, if at all, and may lie on the host. So that charge isn't counted. Whether a charge more negative than 0 is stable isn't known, since that turns on an energy that this method can't give. The hybrid ran only on its structures, so a level beside a charge of −2 isn't settled here either.", "As the Fermi level rises through the gap, the defect's charge seems to go from +1 to 0, then −2. (+1/0) lies 0.62 eV above the valence-band top and 2.27 eV below the conduction-band bottom. (0/−2) isn't settled, and came out 2.26 eV above the valence-band top and 0.64 eV below the conduction-band bottom. It takes more than one electron at once (negative U), and there the charge −1 lies 1.06 eV higher.", "Counting from the valence-band top, the study from r²SCAN's energies, in HSE06's gap of 2.5 eV, has (+1/0) at 0.29 eV; (0/−2) at 1.98 eV. That puts (+1/0) 2.21 eV and (0/−2) 0.52 eV below HSE06's conduction-band bottom. That study's energy at a charge of +1 isn't plain r²SCAN's, whose self-interaction tends to spread a carrier. The trapped hole's energy is taken from its orbital, as calculated in the same structure without that carrier. Not all of that study's levels are settled.", "At a charge of 0, it has 2 Sb at 2.02 Å, where S had 2 Sb at 2.50 Å, and lies 0.5 Å off the site, and one S atom has moved 1.0 Å towards the defect's site. At a charge of +1, with one unpaired electron and 81% of the atoms' spin on three S and one Sb, it has 2 Sb at 1.99 to 2.02 Å, where S had 2 Sb at 2.50 Å, and lies 0.5 Å off the site, and one S atom has moved 1.0 Å towards the defect's site. At a charge of −2, it has 2 Sb at 2.02 to 2.16 Å, where S had 2 Sb at 2.50 Å (of which 1 Sb is now 3.34 Å away), and lies 1.4 Å off the site, and one S atom has moved 1.9 Å towards the defect's site.", "At a charge of 0, DD-RSH-CAM leaves a force of 1.0 eV/Å, net of any in the perfect cell, on an atom, so that state might gain up to some tenths of an eV by relaxing."], "on_the_method": {"known_error": "This sort of defect wasn't checked systematically, but donors' levels deeper than 0.1 eV were 0.4 eV from measured ones on average, and anion vacancies' 0.2 eV."}}, "run_times": {"this_property": ["Our DFT code, r²SCAN DFPT permittivity and Born charges with their ground state (54 atoms, 24 k-points, further k-points of its own for the field's response): 6.2 min on 16 vCPUs (Intel Xeon).", "Our DFT code, RPA@r²SCAN dielectric matrix at one q-point with its ground state (54 atoms, 3 k-points, 4,641 empty bands, 100 eV screening cutoff): 31 min on 16 vCPUs (AMD EPYC).", "Our DFT code, DD-RSH-CAM single point (54 atoms, 5 k-points): 4.2 min on 32 vCPUs (AMD EPYC).", "Our DFT code, DD-RSH-CAM's screened stand-in single point with band energies (54 atoms, 5 k-points, bands at 4 k-points): 10 min on 32 vCPUs (AMD EPYC).", "Our DFT code, HSE06 single point with band energies (54 atoms, 5 k-points, bands at 4 k-points): 12 min on 32 vCPUs (AMD EPYC).", "Our DFT code, r²SCAN single point with band energies (54 atoms, 24 k-points, bands at 4 k-points): 27 s on 16 vCPUs (AMD EPYC).", "Our DFT code, r²SCAN DFPT Γ-point phonons, permittivity and Born charges with their ground state (54 atoms, 24 k-points, further k-points of its own for the field's response): 15 min on 16 vCPUs (AMD EPYC).", "Our DFT code, r²SCAN DFPT Γ-point phonons with their ground state (54 atoms, 60 k-points): 40 min on 16 vCPUs (AMD EPYC).", "pydefect, finite-size charge corrections, 27 runs: 2 to 13 s each on 4 vCPUs, summing to 98 s.", "Its runs, timed or not, include those on the perfect crystal, and the semilocal search for the defect's structures."]}}